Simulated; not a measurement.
{"formula": "Ti4P3", "space_group": "I-43d", "property": "plasma frequency and Fermi velocity", "method": {"name": "r²SCAN", "program": "The DFT code and BoltzTraP2 26.3.1", "known_error": "In our tests on 28 metals, its plasma frequencies missed the measured ones by 13% in the median and were mostly too high, most of all in the magnets Fe and FeSn, at 1.7 and 2.6 times the measured."}, "notes": ["BoltzTraP2 interpolated the bands from 47 irreducible k-points. The sums over the Fermi surface are at 300 K, without spin–orbit coupling. The plasma frequency is Drude's, unscreened. All electrons are taken to have one mean free path λ, which isn't calculated. Correlations that make electrons heavier are left out."], "values": {"plasma_frequency_eV": 2.98, "rms_fermi_velocity_1e5_m_per_s": 2.92, "resistivity_times_mean_free_path_1e-16_ohm_m2": 17.1}, "structure": {"cell": {"a": 7.412}, "sites": [["Ti", "16c", 0.0686, 0.0686, 0.0686], ["P", "12a", 0.375, 0, 0.25]], "relaxed_in": "r²SCAN", "starting_structure": "a measured one from the Crystallography Open Database"}, "ground_state": {"method": "r²SCAN", "program": "dft", "energy_above_hull_meV_per_atom": 39, "magnetic_order": "none"}, "run_times": {"this_property": ["r²SCAN single point with band energies, 2 runs (14 atoms, 6×6×6 k-mesh): 15 s (bands at 29 k-points) and 18 s (bands at 47 k-points) on 4 vCPUs (AMD EPYC).", "r²SCAN single point with band energies (14 atoms, 6×6×6 k-mesh, bands at 320 k-points): 27 s on 16 vCPUs (AMD EPYC).", "BoltzTraP2, band interpolation and Boltzmann transport, 2 runs (14 atoms, 7 bands): 3 s (29 irreducible k-points) and 3 s (47 irreducible k-points) on 4 vCPUs (AMD EPYC).", "Together these used 9.8 vCPU-minutes."]}}